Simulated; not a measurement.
{"material": "amorphous In₀.₆Sr₀.₄O₁.₃ on 4H-SiC", "family": "amorphous insulators on GaN and silicon carbide", "design": {"channel": "4H-SiC", "host": "In", "guest": "Sr", "share": 0.4, "nitrogen": 0}, "what": "one cell of amorphous In₀.₆Sr₀.₄O₁.₃", "formula": "In30Sr20O65", "method": "Quenched from the melt with the learned potential PET-MAD, which also gave the vibrations, and relaxed with its cell in r²SCAN (our DFT code). The gap with vibrations is from one snapshot, so its difference from the gap at rest is noisy. A gap is at Γ. It passes over one filled level for every 20 anions, and up to as many empty ones that are spread over fewer than ten atoms. The optical permittivity is from r²SCAN in VASP.", "check_against_measurements": {"summary": "Barriers for holes were compared with 18 photoemission values from three groups, mostly of simple oxides on GaN. A change of insulator within one group's values was 0.63 eV off, against 1.03 eV for predicting no change, but among the metal oxides alone it was hardly better than predicting no change. Barriers for electrons failed the same check (1.6 eV off, no better than no change), and oxynitrides, the interface's own dipole and the other properties are unchecked.", "properties": {"barrier for holes": {"bar": "missed, with an error in a change of 0.63 eV, where 0.5 was allowed and predicting no change gives 1.03", "least_change_taken_as_resolved": "0.65 eV"}}, "failed": {"barrier for electrons": "an error in a change of 1.63 eV, against a bar of 0.50 and 1.60 for predicting no change"}}, "known_limit": "Against 12 measured cases on GaN and SiC, ten of this method's conduction edges were within about 0.8 eV, as often high as low. MgO's was about 3 eV too low, and that of an oxide of Al and Ti 1.5 eV too high. So a change in the barrier for electrons between insulators was no better than predicting none.", "caveats": ["By our own rule, a cell is partly crystallised if its cations' strongest Bragg peak is over half a perfect crystal's. Glassy ones have 0.15 to 0.4 of it, and some lie between.", "The hybrid's gaps of these glasses can miss those of real films by about 2 eV either way. Silica's is 9.9 eV against a measured 8.9 (Afanas'ev and Stesmans, 2000), and MgO's barriers on GaN are 2.3 eV for holes and 0.1 for electrons, against a measured 1.2 and 2.8 (Supardan and colleagues, 2019)."], "quench_ps": 13.8, "partly_crystallised": false, "density_g_cm3": 5.676, "optical_permittivity_zz": 3.9, "gap_ev": {"r2scan": 1.627, "hse06": 2.569, "dielectric_dependent_pbe0": 3.344, "dielectric_dependent_pbe0_with_vibrations": 3.337}, "cations": {"In": {"anions_around": 5.033, "median_bond_angstrom": 2.138}, "Sr": {"anions_around": 6.25, "median_bond_angstrom": 2.555}}, "largest_force_left_ev_angstrom": 0.041, "structure_from_learned_potential": {"lattice_angstrom": [[12.264, 0.0, 0.0], [0.0, 12.264, 0.0], [0.0, 0.0, 12.264]], "sites_fractional": [["In", 0.8865, 0.7558, 0.3611], ["O", 0.4743, 0.187, 0.0163], ["O", 0.7404, 0.131, 0.9037], ["O", 0.2049, 0.8566, 0.3122], ["O", 0.2067, 0.4003, 0.9121], ["O", 0.1118, 0.267, 0.5499], ["In", 0.5738, 0.6839, 0.7868], ["In", 0.7853, 0.4949, 0.2793], ["O", 0.4644, 0.124, 0.5958], ["Sr", 0.177, 0.2753, 0.7653], ["O", 0.602, 0.9515, 0.0534], ["O", 0.9119, 0.9789, 0.9797], ["Sr", 0.4568, 0.3468, 0.6302], ["Sr", 0.6978, 0.211, 0.073], ["Sr", 0.8238, 0.8821, 0.6458], ["O", 0.3867, 0.6841, 0.8134], ["O", 0.5791, 0.2778, 0.4725], ["Sr", 0.3939, 0.8842, 0.4059], ["Sr", 0.5866, 0.4766, 0.1122], ["O", 0.7032, 0.0403, 0.6961], ["In", 0.4616, 0.0306, 0.0934], ["In", 0.8494, 0.6659, 0.8091], ["O", 0.1544, 0.6936, 0.6599], ["O", 0.2048, 0.4963, 0.3663], ["In", 0.0212, 0.6512, 0.572], ["In", 0.2475, 0.0233, 0.8955], ["O", 0.3013, 0.3777, 0.1074], ["O", 0.0478, 0.7505, 0.4293], ["O", 0.2798, 0.8801, 0.6182], ["O", 0.5826, 0.6675, 0.9554], ["O", 0.1759, 0.0674, 0.7319], ["O", 0.4735, 0.4574, 0.9349], ["Sr", 0.6325, 0.7616, 0.1308], ["O", 0.1189, 0.6077, 0.1962], ["In", 0.6329, 0.4331, 0.8332], ["In", 0.3184, 0.0541, 0.6397], ["O", 0.5819, 0.5331, 0.7075], ["O", 0.0602, 0.0679, 0.3802], ["O", 0.9483, 0.2328, 0.7553], ["In", 0.5875, 0.4261, 0.3897], ["In", 0.3113, 0.3848, 0.2831], ["O", 0.5074, 0.552, 0.4729], ["Sr", 0.7339, 0.9347, 0.9118], ["O", 0.9642, 0.8025, 0.7757], ["O", 0.7457, 0.4743, 0.4524], ["O", 0.314, 0.3112, 0.4487], ["In", 0.1833, 0.1876, 0.4177], ["In", 0.1866, 0.6832, 0.3336], ["O", 0.6757, 0.3576, 0.2483], ["O", 0.4362, 0.6781, 0.1448], ["In", 0.6788, 0.9029, 0.3663], ["In", 0.1857, 0.2483, 0.1009], ["In", 0.125, 0.9249, 0.4502], ["Sr", 0.219, 0.0256, 0.2171], ["O", 0.0884, 0.377, 0.1737], ["In", 0.3683, 0.3227, 0.9456], ["O", 0.1922, 0.1748, 0.9471], ["O", 0.1614, 0.8712, 0.8785], ["In", 0.1883, 0.4182, 0.5224], ["In", 0.3922, 0.8358, 0.7404], ["In", 0.9493, 0.2616, 0.187], ["O", 0.5105, 0.7664, 0.6419], ["In", 0.4792, 0.6357, 0.3119], ["O", 0.635, 0.2888, 0.7328], ["O", 0.8279, 0.1455, 0.2125], ["O", 0.3915, 0.99, 0.8015], ["O", 0.8104, 0.4985, 0.818], ["O", 0.2701, 0.0463, 0.4676], ["O", 0.6399, 0.0559, 0.4164], ["O", 0.8603, 0.7324, 0.9701], ["O", 0.6444, 0.5983, 0.2674], ["O", 0.0623, 0.1369, 0.1368], ["O", 0.0315, 0.4956, 0.5032], ["O", 0.3768, 0.2544, 0.7892], ["O", 0.693, 0.3828, 0.9779], ["Sr", 0.9762, 0.1518, 0.9343], ["In", 0.8581, 0.448, 0.9767], ["O", 0.3389, 0.6938, 0.3993], ["Sr", 0.8606, 0.4177, 0.6044], ["Sr", 0.3692, 0.6284, 0.5856], ["Sr", 0.9879, 0.1275, 0.5927], ["O", 0.8027, 0.2091, 0.5711], ["O", 0.2568, 0.2163, 0.262], ["Sr", 0.2019, 0.5739, 0.8118], ["Sr", 0.2378, 0.782, 0.09], ["O", 0.8145, 0.5432, 0.1131], ["O", 0.5517, 0.8031, 0.3298], ["O", 0.0378, 0.8055, 0.1061], ["O", 0.9142, 0.3677, 0.3179], ["O", 0.3063, 0.9676, 0.0465], ["O", 0.2737, 0.4605, 0.6569], ["O", 0.0239, 0.9274, 0.5857], ["O", 0.7192, 0.7701, 0.7675], ["In", 0.1219, 0.8599, 0.7098], ["In", 0.0402, 0.482, 0.3122], ["O", 0.2529, 0.621, 0.993], ["O", 0.7744, 0.8059, 0.4754], ["Sr", 0.9311, 0.9853, 0.1769], ["O", 0.0125, 0.5442, 0.9814], ["In", 0.9504, 0.6529, 0.1042], ["O", 0.8696, 0.6308, 0.6339], ["In", 0.6375, 0.1381, 0.5702], ["In", 0.4208, 0.6174, 0.9807], ["Sr", 0.6698, 0.6406, 0.5446], ["In", 0.1612, 0.4907, 0.0556], ["O", 0.8996, 0.2965, 0.0311], ["O", 0.4594, 0.4563, 0.2731], ["O", 0.9188, 0.6094, 0.2918], ["O", 0.415, 0.0195, 0.2548], ["In", 0.7817, 0.1945, 0.7547], ["Sr", 0.7652, 0.2318, 0.3742], ["O", 0.8012, 0.8541, 0.2533], ["Sr", 0.5327, 0.1338, 0.8257], ["In", 0.9961, 0.8418, 0.9421], ["Sr", 0.4473, 0.1596, 0.3864]]}, "structure_after_r2scan": {"lattice_angstrom": [[12.154, -0.376, 0.198], [-0.376, 12.16, -0.418], [0.198, -0.418, 12.375]], "sites_fractional": [["In", 0.8881, 0.7743, 0.3671], ["O", 0.5284, 0.1727, 0.0766], ["O", 0.7169, 0.1166, 0.8976], ["O", 0.227, 0.8673, 0.3492], ["O", 0.1492, 0.3517, 0.8994], ["O", 0.0565, 0.262, 0.5234], ["In", 0.5821, 0.6793, 0.7716], ["In", 0.7671, 0.5001, 0.2594], ["O", 0.474, 0.068, 0.5606], ["Sr", 0.1399, 0.2514, 0.7067], ["O", 0.6341, 0.9327, 0.1276], ["O", 0.9246, 0.9948, 0.9918], ["Sr", 0.4827, 0.3745, 0.6399], ["Sr", 0.7295, 0.2097, 0.0804], ["Sr", 0.825, 0.874, 0.66], ["O", 0.4257, 0.7219, 0.8471], ["O", 0.5669, 0.2854, 0.4765], ["Sr", 0.4125, 0.8926, 0.4374], ["Sr", 0.5207, 0.3808, 0.1071], ["O", 0.7365, 0.0455, 0.652], ["In", 0.4885, 0.0181, 0.1287], ["In", 0.8452, 0.6794, 0.8232], ["O", 0.1427, 0.6956, 0.6657], ["O", 0.1815, 0.5286, 0.3937], ["In", 0.0052, 0.6659, 0.5751], ["In", 0.277, 0.0115, 0.9106], ["O", 0.3074, 0.3868, 0.0797], ["O", 0.0473, 0.7548, 0.4351], ["O", 0.2898, 0.8876, 0.6325], ["O", 0.6043, 0.6075, 0.9301], ["O", 0.1806, 0.0531, 0.7767], ["O", 0.4626, 0.4202, 0.8963], ["Sr", 0.6837, 0.7047, 0.0987], ["O", 0.1319, 0.6143, 0.1919], ["In", 0.6475, 0.4472, 0.8502], ["In", 0.3323, 0.0717, 0.6637], ["O", 0.6211, 0.5255, 0.7053], ["O", 0.0617, 0.0448, 0.3645], ["O", 0.944, 0.1935, 0.744], ["In", 0.5623, 0.4294, 0.386], ["In", 0.2754, 0.4033, 0.3003], ["O", 0.4827, 0.5211, 0.5074], ["Sr", 0.7399, 0.9377, 0.9499], ["O", 0.9702, 0.8124, 0.7951], ["O", 0.725, 0.4966, 0.4293], ["O", 0.2674, 0.3313, 0.4501], ["In", 0.1647, 0.1855, 0.4134], ["In", 0.1923, 0.6987, 0.3337], ["O", 0.6515, 0.3535, 0.245], ["O", 0.4321, 0.6755, 0.1122], ["In", 0.671, 0.9192, 0.2991], ["In", 0.2402, 0.2307, 0.1074], ["In", 0.1286, 0.9346, 0.4716], ["Sr", 0.2272, 0.9978, 0.2193], ["O", 0.1218, 0.3802, 0.2099], ["In", 0.3144, 0.3285, 0.8865], ["O", 0.3155, 0.1765, 0.9628], ["O", 0.18, 0.8575, 0.8903], ["In", 0.1323, 0.4222, 0.5264], ["In", 0.4094, 0.8429, 0.7379], ["In", 0.9793, 0.2685, 0.1773], ["O", 0.5079, 0.75, 0.6346], ["In", 0.4695, 0.6489, 0.2707], ["O", 0.6392, 0.2929, 0.7502], ["O", 0.8552, 0.1562, 0.2195], ["O", 0.4186, 0.0023, 0.8044], ["O", 0.8325, 0.5055, 0.8304], ["O", 0.2449, 0.0785, 0.51], ["O", 0.6642, 0.0678, 0.386], ["O", 0.8714, 0.74, 0.9895], ["O", 0.627, 0.5944, 0.2514], ["O", 0.092, 0.1422, 0.1124], ["O", 0.9865, 0.5034, 0.5036], ["O", 0.3492, 0.2398, 0.7332], ["O", 0.693, 0.3747, 0.9868], ["Sr", 0.0102, 0.1571, 0.9202], ["In", 0.8627, 0.4461, 0.9834], ["O", 0.3507, 0.6919, 0.3879], ["Sr", 0.7926, 0.4497, 0.6039], ["Sr", 0.3323, 0.6192, 0.5661], ["Sr", 0.9223, 0.1122, 0.5523], ["O", 0.7824, 0.2423, 0.5604], ["O", 0.2739, 0.2057, 0.267], ["Sr", 0.1282, 0.5579, 0.8144], ["Sr", 0.2612, 0.7622, 0.046], ["O", 0.8168, 0.5589, 0.1079], ["O", 0.5595, 0.7961, 0.3473], ["O", 0.0671, 0.8209, 0.1115], ["O", 0.9001, 0.39, 0.2789], ["O", 0.3378, 0.9571, 0.0543], ["O", 0.2108, 0.4534, 0.6679], ["O", 0.0251, 0.9343, 0.6041], ["O", 0.7158, 0.7876, 0.8081], ["In", 0.1279, 0.8722, 0.7228], ["In", 0.0227, 0.5049, 0.323], ["O", 0.2605, 0.5781, 0.9545], ["O", 0.7795, 0.8256, 0.4786], ["Sr", 0.9493, 0.9949, 0.1888], ["O", 0.023, 0.5422, 0.9971], ["In", 0.9681, 0.6655, 0.1163], ["O", 0.8521, 0.659, 0.6473], ["In", 0.6383, 0.1286, 0.5497], ["In", 0.432, 0.5891, 0.959], ["Sr", 0.6347, 0.6758, 0.4871], ["In", 0.1627, 0.4755, 0.0582], ["O", 0.9192, 0.2993, 0.0276], ["O", 0.4317, 0.4636, 0.2748], ["O", 0.9162, 0.6265, 0.285], ["O", 0.4177, 0.0062, 0.2795], ["In", 0.7738, 0.1897, 0.7549], ["Sr", 0.7591, 0.2565, 0.3663], ["O", 0.8184, 0.8465, 0.2406], ["Sr", 0.5284, 0.1706, 0.8755], ["In", 0.0094, 0.8561, 0.9572], ["Sr", 0.4278, 0.1678, 0.396]]}, "run_times": ["r²SCAN and HSE06 on the channel's crystal in our DFT code (8 atoms): 8 s on 16 vCPUs (Intel Xeon).", "melt, quench and vibrations of the glass with PET-MAD, 6 runs (115 atoms): 1,625 to 1,977 s each on 4 vCPUs (AMD EPYC).", "r²SCAN relaxation of the glass in our DFT code, 6 runs (115 atoms): 126 to 589 s each on 16 vCPUs (AMD EPYC, Intel Xeon).", "levels of the glass in our DFT code, once with HSE06 and twice with dielectric-dependent PBE0, 6 runs (115 atoms): 417 to 945 s each on 16 vCPUs (AMD EPYC, Intel Xeon).", "melt and quench of the insulator on the channel with PET-MAD, 10 runs (279 atoms): 686 to 2,121 s each on 16 vCPUs (AMD EPYC, Intel Xeon).", "r²SCAN relaxation of the stack in our DFT code, 10 runs (375 atoms): 312 to 957 s each on 16 vCPUs (AMD EPYC, Intel Xeon)."]}